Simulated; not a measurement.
{"formula": "CaLaTe2", "space_group": "P4/mmm", "property": "optical response and colour of a metal", "method": {"name": "r²SCAN+rVV10", "program": "dft", "known_error": "In our tests on 21 metals, its reflectance near 633 nm missed the measured one by 4 percentage points in the median, but by 19 to 28 in copper, TiN and AuAl₂, and in an earlier test by 38 in VN."}, "notes": ["The spectrum is that of independent particles, without local fields or spin–orbit coupling. The free electrons' damping isn't calculated, but taken as 0.1 eV. The transitions between bands are smeared by 0.1 eV, and their lifetimes, which would smooth peaks and dips, are left out.", "A reflectance is a flat surface's at normal incidence, and the colour is that of its mirror reflection in daylight. They and ε are means over polarisations. The film is free-standing and has that mean ε, and the sunlight is AM1.5G. The sphere is far smaller than the wavelength, and a value for a range is a mean over photon energy. The dip is the lowest clear local minimum from 390 to 750 nm, and its place is only rough.", "r²SCAN+rVV10 misplaces the f levels of La, so the transitions from or to them are unreliable.", "The lowest plasmon is taken as the first energy at which ε₁ rises through zero with an ε₂ under 2, or under 5 if that zero is sharp. The strongest peak of energy loss can lie far higher. Over 8 eV ε₁ often grazes zero, so the plasmon can be many eV wide, and another zero could have counted. Its energy hasn't been tested against measurement."], "values": {"unscreened_plasma_energy_of_free_electrons_eV": 3.89, "least_unscreened_plasma_energy_over_polarisations_eV": 3.73, "polarisation_of_plasmon_and_onset": "none, as they are those of the mean ε", "lowest_plasmon_eV": 13.73, "interband_onset_eV": null, "reflectance_percent": {"450 nm": 19, "550 nm": 11, "633 nm": 10, "650 nm": 11}, "permittivity_at_633_nm": {"ε1": 2.2, "ε2": 1.9}, "dip_in_reflectance": {"wavelength_nm": 600, "reflectance_percent": 9}, "interband_ε2": {"0.5 eV": 0.69, "0.75 eV": 0.29, "1 eV": 0.3, "1.25 eV": 1.2, "1.5 eV": 2.2, "2 eV": 1.5, "3 eV": 1.7, "5 eV": 8.6}, "colour_CIELAB": {"L*": 41, "a*": 2, "b*": -16, "C*": 16}, "sunlight_absorbed_by_an_opaque_piece_percent": 66, "daylight_through_a_10_nm_film_percent": 86, "width_of_hyperbolic_range_eV": 0.0, "absorption_of_a_small_sphere_in_water_um2_per_um3": {"400 to 700 nm": 6.0, "700 to 1350 nm": 24}, "mean_interband_ε2_from_800_to_2500_nm": 0.87}, "structure": {"cell": {"a": 4.528, "c": 6.426}, "sites": [["Ca", "1a", 0, 0, 0], ["La", "1d", 0.5, 0.5, 0.5], ["Te", "1b", 0, 0, 0.5], ["Te", "1c", 0.5, 0.5, 0]], "relaxed_in": "r²SCAN+rVV10", "starting_structure": "a calculated one from the Alexandria database"}, "ground_state": {"method": "r²SCAN+rVV10", "program": "dft", "energy_above_hull_meV_per_atom": 36, "magnetic_order": "none"}, "notes_on_the_results": {"notes": ["The free electrons' plasma energy is 3.89 eV (4.0 across c and 3.7 along c). The mean ε₁ first rises through zero at 1.38 eV, but with an ε₂ of 2.5 that is too damped to count as a plasmon. With such a loss a zero counts only if its width is under a fifth of its energy, and this one's width is 0.66 eV. The lowest zero that is sharp, or has little loss, is the plasmon at 13.73 eV.", "Up to 8 eV, the mean ε₂ of the transitions between bands has local peaks of 2.5 at 1.6 eV, 10 at 4.5 eV and 8.9 at 6.9 eV. It is already over 1 at 0.3 eV, the lowest energy that is looked at, so no onset is given. But it falls under 1 higher up. Counting only energies below 5 eV, it stays there longest from 0.44 eV, and that stretch ends at 1.22 eV. A clear window, in which it stays under 1 just above the plasmon, is looked for only where the plasmon lies under 5 eV.", "At 633 nm, depending on the polarisation, it reflects 11% across c and 8% along c, a contrast of 3 points.", "Between 0.5 and 5 eV, a small sphere of it in water absorbs with its most prominent peak at 1.19 eV, where its cross-section for each volume is 73 μm² per μm³ and ε is −3.5 + 1.3i for the polarisation that absorbs most. The sphere's plasmon needs ε₁ near −3.5 and a small ε₂.", "From 5.41 eV to 5.99 eV, ε₁ is negative for one polarisation and positive for another, and that is the widest of several such stretches. But to count as hyperbolic it has to be larger in size than ε₂ in both, and no such range is 0.05 eV wide. Within that stretch it comes nearest at 5.60 eV, where ε is 1.8 + 7.5i across c and −1.0 + 7.4i along c."]}, "run_times": {"this_property": ["r²SCAN+rVV10 single point with independent-particle optics (4 atoms, 490 k-points, 245-point k-mesh for the optics, 81 bands, k·p interpolation between the k-points): 35 s on 4 vCPUs (AMD EPYC)."]}}